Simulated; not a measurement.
{"formula": "CsNiMnCl6", "space_group": "C2", "property": "altermagnetism and spin splitting", "method": {"name": "r²SCAN+U+rVV10 (U = 2.4 eV on Ni and 1.7 eV on Mn)", "program": "dft", "known_error": "Its classing of a given order agreed with a second analysis for all 137 antiferromagnets in our tests, so it is as sure as the calculated order and structure."}, "notes": ["The remaining notes are on the crystal's structure and ground state.", "In our tests on five chlorides and bromides, the gap in r²SCAN with a U was up to 1.5 eV too narrow.", "r²SCAN+U+rVV10 can choose the wrong magnetic order, or give one to a crystal that really has none."], "values": {"is_altermagnet": false, "largest_spin_moment_within_a_sphere_μB": 3.8}, "structure": {"cell": {"a": 6.338, "b": 10.5, "c": 7.839, "beta": 92.03}, "sites": [["Cs", "2a", 0, 0, 0], ["Ni", "2b", 0, 0.664, 0.5], ["Mn", "2b", 0, 0.3238, 0.5], ["Cl", "4c", 0.1333, 0.4865, 0.6722], ["Cl", "4c", 0.1773, 0.8058, 0.6874], ["Cl", "4c", 0.1813, 0.1723, 0.6652]], "relaxed_in": "r²SCAN+U+rVV10 (U = 2.4 eV on Ni and 1.7 eV on Mn)", "starting_structure": "a calculated one from the Alexandria database"}, "ground_state": {"method": "r²SCAN+U+rVV10", "program": "dft", "energy_above_hull_meV_per_atom": 65, "magnetic_order": "antiferromagnetic"}, "notes_on_the_results": {"notes": ["In the calculated order, spins are opposed in 2/3 of the Mn–Ni pairs at 3.58 Å. The real crystal's pattern can be another.", "It isn't an altermagnet, since a translation takes one spin's atoms to the other's, which makes the two spins' bands the same at every k-point. None of the orders that were searched is one."]}}